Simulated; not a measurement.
{"formula": "WRh3Ir2", "space_group": "Pmmn", "property": "orbital make-up of the electronic states", "method": {"name": "r²SCAN, with Löwdin's projections of the states", "program": "our DFT code", "known_error": "In our tests on 61 crystals, our DFT code and VASP agreed within 0.05 eV on a centre and 1 point on a share nine times in ten, but another choice of orbitals often changes a share by 10 to 60% of itself, and typically moves a centre by 0.1 eV, or by 0.3 for an early metal's d and 0.7 for a metal's p."}, "notes": ["Our DFT code projects the states on free atoms' orbitals, made orthogonal by Löwdin's method, and our own script averages over energy, so counts and shares are approximate.", "A shell's centre is the mean energy of the middle 80% of its filled states, over all its element's atoms, and its marks are the means around their 10% and 90% points. Its count includes its share of the bonds, so a formally empty shell has one too.", "Energies are from the Fermi level, and states are counted down to −12 eV, or −17 for W 5d. A shell may have gaps between its marks, so its centre is a mean and needn't be a level. Weight in a distant band can pull a mark far out, and the centre too.", "Densities of states are of both spins, and are converged to about 5%, except beside narrow peaks and in dips. Those at the Fermi level are averaged over about 0.1 eV, so beside a steep edge they take in its tail.", "The rest of the states lies in shells that aren't named, such as most elements' outer s, or in no orbital, as between the atoms. Most metals' empty p shells aren't projected on, so their neighbours' counts and shares take in part of that weight.", "These states are calculated without spin–orbit coupling, which would split Ir 5d and W 5d."], "values": {"filled_shells": {"W 5d": {"electrons_per_atom": 4.8, "centre_eV": -3.56, "lower_mark_eV": -6.4, "upper_mark_eV": -1.0}, "Rh 4d": {"electrons_per_atom": 8.2, "centre_eV": -3.36, "lower_mark_eV": -6.0, "upper_mark_eV": -0.9}, "Ir 5d": {"electrons_per_atom": 7.8, "centre_eV": -3.78, "lower_mark_eV": -6.3, "upper_mark_eV": -1.0}}, "states_at_the_fermi_level_per_eV_per_atom": 0.94, "mean_states_per_eV_per_atom_in_ranges_from_the_fermi_level": {"−1.5 to 0 eV": 0.89, "−0.3 to 0 eV": 0.9, "0 to 0.3 eV": 1.11, "0 to 1.5 eV": 0.81}, "shares_at_the_fermi_level_percent": {"Rh 4d": 55, "Ir 5d": 31, "W 5d": 8, "the rest": 6}, "states_at_the_fermi_level_per_eV_per_atom_of_its_element": {"W 5d": 0.47, "Rh 4d": 1.03, "Ir 5d": 0.87}}, "structure": {"origin_choice": 2, "cell": {"a": 4.355, "b": 8.24, "c": 4.734}, "sites": [["W", "2a", 0.25, 0.25, 0.0829], ["Rh", "2b", 0.25, 0.75, 0.5858], ["Rh", "4e", 0.25, 0.0842, 0.5795], ["Ir", "4e", 0.25, 0.5823, 0.0898]], "relaxed_in": "r²SCAN", "starting_structure": "a calculated one from the Alexandria database"}, "ground_state": {"method": "r²SCAN", "program": "our DFT code", "energy_above_hull_meV_per_atom": 48, "magnetic_order": "none"}, "notes_on_the_results": {"notes": ["Within 1.5 eV of the Fermi level the density of states, per eV and atom and averaged over about 0.1 eV, is highest (1.21) at +0.25 eV. It stays above half of that from −0.62 to +0.88 eV. Within 1.5 eV of the Fermi level it is lowest (0.44) at +1.05 eV."]}, "run_times": {"this_property": ["Our DFT code, r²SCAN single point with density of states (12 atoms, 320 k-points, 1,680-point k-mesh for the density of states): 27 s on 16 vCPUs (AMD EPYC)."]}}